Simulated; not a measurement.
{"formula": "RbLiCo2Br8", "space_group": "P-1", "property": "band gap", "method": {"name": "HSE06, without phonons or spin–orbit coupling", "program": "dft", "known_error": "In our tests on 44 magnetic insulators of 3d metals, HSE06 missed the measured gap, mostly an edge of absorption, by 0.7 eV on average, and was usually too wide."}, "notes": ["Whether the gap is direct is judged in the zone of the magnetic cell, which is twice as large as the crystal's primitive cell and folds its bands.", "The remaining notes are on the crystal's structure and ground state.", "r²SCAN+U+rVV10 can choose the wrong magnetic order, or give one to a crystal that really has none.", "With a U, an order of the d orbitals can distort a crystal far more than it really does."], "structure": {"cell": {"a": 6.472, "b": 6.614, "c": 9.934, "alpha": 91.54, "beta": 106.73, "gamma": 118.9}, "sites": [["Rb", "1a", 0, 0, 0], ["Li", "1g", 0, 0.5, 0.5], ["Co", "2i", 0.4947, 0.2486, 0.746], ["Br", "2i", 0.1036, 0.2188, 0.6712], ["Br", "2i", 0.223, 0.4305, 0.3257], ["Br", "2i", 0.3369, 0.6758, 0.0053], ["Br", "2i", 0.4439, 0.8863, 0.6699]], "relaxed_in": "r²SCAN+U+rVV10 (U = 2.3 eV on Co)", "starting_structure": "a calculated one from the Alexandria database"}, "values": {"band_gap_eV": 1.97, "gap_type": "indirect, but nearly direct", "least_direct_gap_eV": 1.99, "sizes_of_the_largest_moments_within_atomic_spheres_μB": {"Co": 2.86, "Br": 0.17}}, "ground_state": {"method": "r²SCAN+U+rVV10", "program": "dft", "energy_above_hull_meV_per_atom": 137, "band_gap_eV": 0.91, "magnetic_order": "antiferromagnetic"}, "notes_on_the_results": {"notes": ["The remaining notes are on the crystal's structure and ground state.", "The crystal's relaxation began in space group R-3 with 12 atoms in the primitive cell, and didn't keep that symmetry."]}, "run_times": {"this_property": ["HSE06 single point with band energies (24 atoms, 12 k-points, bands at 7 k-points, spin-polarised): 2.1 min on 32 vCPUs (Intel Xeon)."]}}